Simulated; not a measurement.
{"formula": "SbTeAt", "space_group": "C2/m", "property": "electric field gradients and quadrupole couplings", "method": {"name": "r²SCAN+rVV10", "program": "dft", "known_error": "In our tests on 74 crystals, 83 quadrupole couplings of various elements lay typically 10% from the measured ones, and within 25% four times in five, though small ones can be far off."}, "notes": ["The gradients are for atoms at rest. Vzz is the tensor's principal value of largest size. A coupling is the size of eQVzz/h, for the isotope's tabulated quadrupole moment Q (Stone, IAEA, INDC(NDS)-0833, 2021).", "Spin–orbit coupling is left out, which can move the gradients at and beside Sb, Te and At. In our tests it moved some heavy elements' by next to nothing, and Bi's in Bi₂Se₃ by over half.", "We haven't compared a gradient at At with measurement, so the known error doesn't cover it.", "The remaining notes are on the crystal's structure and ground state.", "Nearly all the compounds of At from which the hull is built are copies of like elements' compounds, so a missing competing phase is likelier than usual.", "Spin–orbit coupling, left out unless a result names it, is strong in At. In our r²SCAN tests it raised four astatides' formation energies by 0.2 eV per At atom, lowered KAtF₄'s by as much, and narrowed the astatides' gaps by up to 0.9 eV.", "The ground state's two gaps alone don't show whether spin–orbit coupling has inverted the bands.", "Without spin–orbit coupling, a narrow gap in r²SCAN+rVV10 of a compound of Sb, Te, Hg or Tl can be too wide as well as too narrow.", "With spin–orbit coupling a gap in r²SCAN+rVV10 is usually too narrow, unless the bands are inverted, so it needn't be nearer the real one than the gap without."], "structure": {"cell": {"a": 14.016, "b": 4.291, "c": 9.506, "beta": 129.27}, "sites": [["Sb", "4i", 0.1331, 0, 0.258], ["Te", "4i", 0.1768, 0, 0.5931], ["At", "4i", 0.4153, 0, 0.1334]], "relaxed_in": "r²SCAN+rVV10", "starting_structure": "a guess, made by putting other elements into another crystal's structure, with its cell estimated from like compounds, by learned potentials and a fit to DFT's volumes"}, "values": {"sites": {"Sb": {"Vzz_1e21_V_per_m2": -14.3, "asymmetry": 0.11, "Vzz_axis": "at 17° to its shortest bond (to Te)", "isotope": "121Sb", "quadrupole_coupling_size_MHz": 188, "highest_NQR_line_MHz": 56.4}, "Te": {"Vzz_1e21_V_per_m2": 21.2, "asymmetry": 0.54}, "At": {"Vzz_1e21_V_per_m2": -49.6, "asymmetry": 0.76}}}, "ground_state": {"method": "r²SCAN+rVV10", "program": "dft", "energy_above_hull_meV_per_atom": 0, "magnetic_order": "none"}, "notes_on_the_results": {"notes": ["By Löwdin's projections, Sb's p orbital along the axis of Vzz holds 0.98 electrons, and the two across it 0.88 each on average. These counts move charge from anions to cations, so they compare only between sites with like neighbours, and to about 0.03 electron. In our tests an imbalance of under 0.2 electron followed the gradient poorly."]}, "run_times": {"this_property": ["r²SCAN+rVV10 single point with electric field gradients (6 atoms, 200 k-points): 21 s on 4 vCPUs (Intel Xeon).", "r²SCAN+rVV10 single point (6 atoms, 200 k-points): 49 s on 4 vCPUs (Intel Xeon).", "Together these used 4.7 vCPU-minutes."]}}